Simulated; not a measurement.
{"formula": "Cu2Fe3Sb(PO4)6", "space_group": "P1", "property": "relaxed structure and formation energy", "method": {"name": "r²SCAN+U (U = 3 eV on Cu and 2.5 eV on Fe)", "program": "dft", "known_error": "On oxides, oxysalts and halides of mono- and divalent Cu in our tests, each left out of the fit of its elements' energies, it missed measured formation enthalpies by 0.02 eV per atom on average. Its competing phases and elements may have used any of our builds. Put on one zero, their energies agreed within 0.13 meV per atom in nine of ten, but about one magnetic run in fifty ended in another state."}, "notes": ["A learned potential took the relaxation's first steps, and DFT finished it. No distortion of lower symmetry was looked for, except any that an order of spins or orbitals brings, so the crystal may be unstable against one.", "The values with spin–orbit coupling rest on a further run, with no atom moved and the spins started along c. All the others leave it out.", "The hull is built from a list of measured and predicted phases of these elements, in the same method. Most of those were relaxed by a learned potential and then loosely by DFT, which in a few left the potential's cell as it was.", "The energies of the metals with a U, and of O₂, F₂ and Cl₂, each have a shift that is fitted to measured formation enthalpies.", "A label such as Cu1 counts that element's sites, in the structure's order.", "The formation energy is relative to Cu's fitted energy, Fe's fitted energy, rhombohedral Sb, black P (measured enthalpies usually start from red P or else from white P, which lies higher) and O₂'s fitted energy.", "In our tests on ten oxides and oxychlorides of divalent Cu, the gap in r²SCAN with a U missed measured ones by 0.4 eV on average, and was from 1.0 too narrow to 0.4 too wide.", "r²SCAN+U can choose the wrong magnetic order, or give one to a crystal that really has none.", "Where Cu is beyond divalent, the gap and the moments can be false: r²SCAN with a U gave both to LaCuO₃, whose films are paramagnetic metals (Wang et al., arXiv:2504.07369, 2025).", "With a U, an order of the d orbitals can distort a crystal far more than it really does."], "caution": "Some of these results are doubtful; see the notes after them.", "values": {"formation_energy_eV_per_atom": -2.044, "energy_above_hull_meV_per_atom": 40, "band_gap_eV": 1.26, "gap_is_direct": false, "least_direct_gap_eV": 1.34, "density_g_per_cm3": 3.75, "volume_Å3_per_atom": 12.12, "magnetic_order": "ferrimagnetic", "kind_of_order_is_decided_in_this_method": true, "net_moment_μB_per_formula_unit": 5.0, "formation_energy_with_spin_orbit_eV_per_atom": -2.043, "band_gap_with_spin_orbit_eV": 1.26, "dimensions_of_bonding": 3, "is_polar": true, "nearest_neighbours_Å": {"P–O": 1.5, "Fe–O": 1.91, "Sb–O": 1.92, "Cu–O": 1.97}, "neighbours": {"Cu1": "6 O (4 at 2.03 to 2.06 and 2 at 2.32 to 2.35 Å)", "Cu2": "6 O at 1.97 to 2.38 Å", "Fe1, Fe2 and Fe3": "6 O at 1.91 to 2.15 Å [FeO₆ octahedron, uneven bonds, angles 73 to 105°]", "Sb": "6 O at 1.92 to 2.02 Å [SbO₆ octahedron, angles 75 to 103°]", "P1, P2, P3, P4, P5 and P6": "4 O at 1.50 to 1.63 Å", "O1 and O18": "1 P at 1.60 to 1.63 Å, 1 Sb at 2.02 Å and 1 Cu at 2.06 to 2.25 Å", "O2, O3, O7, O21, O23 and O24": "1 P at 1.54 to 1.55 Å, 1 Cu at 1.97 to 2.06 Å and 1 Fe at 2.05 to 2.15 Å", "O4, O6, O9, O10, O11, O13, O14, O16 and O19": "1 P at 1.50 to 1.51 Å and 1 Fe at 1.91 to 1.96 Å (P–O–Fe 142 to 162°)", "O5, O8 and O17": "1 P at 1.52 to 1.53 Å, 1 Fe at 2.00 to 2.01 Å (P–O–Fe 129 to 131°) and 1 Cu at 2.29 to 2.35 Å", "O12, O15 and O20": "1 P at 1.56 to 1.57 Å and 1 Sb at 1.92 to 1.94 Å (P–O–Sb 145 to 158°)", "O22": "1 P at 1.59 Å, 1 Sb at 1.96 Å (P–O–Sb 131°) and 1 Cu at 2.38 Å"}, "shortest_distances_of_other_pairs_Å": {"Cu–Fe": 2.89, "Cu–Sb": 3.04}, "lowest_mixture_of_other_formulas": [{"formula": "Cu3Fe4(PO4)6", "space_group": "P-1", "share_of_atoms": 0.514, "formation_energy_eV_per_atom": -2.05, "structure_is_from": "OQMD"}, {"formula": "CuFe2(P2O7)2", "space_group": "P2_1/c", "share_of_atoms": 0.292, "formation_energy_eV_per_atom": -2.174, "structure_is_from": "the Materials Project"}, {"formula": "SbO(PO4)", "space_group": "C2/c", "share_of_atoms": 0.194, "formation_energy_eV_per_atom": -2.045, "structure_is_from": "the Materials Project"}], "energy_above_that_mixture_meV_per_atom": 40}, "structure": {"cell": {"a": 8.324, "b": 8.394, "c": 8.566, "alpha": 92.23, "beta": 118.19, "gamma": 118.44}, "sites": [["Cu", "1a", 0, 0, 0], ["Cu", "1a", 0.0057, 0.4915, 0.5018], ["Fe", "1a", 0.2904, 0.8601, 0.1503], ["Fe", "1a", 0.2941, 0.3599, 0.6532], ["Fe", "1a", 0.7093, 0.1414, 0.8493], ["Sb", "1a", 0.7135, 0.6409, 0.3536], ["P", "1a", 0.2036, 0.9624, 0.7523], ["P", "1a", 0.2075, 0.444, 0.9661], ["P", "1a", 0.4763, 0.7489, 0.5365], ["P", "1a", 0.5211, 0.2521, 0.4682], ["P", "1a", 0.7903, 0.5571, 0.0313], ["P", "1a", 0.7935, 0.0468, 0.2455], ["O", "1a", 0.0209, 0.759, 0.5838], ["O", "1a", 0.0325, 0.2441, 0.9471], ["O", "1a", 0.1648, 0.9438, 0.9113], ["O", "1a", 0.1715, 0.1133, 0.6824], ["O", "1a", 0.1779, 0.4408, 0.776], ["O", "1a", 0.2016, 0.6074, 0.0349], ["O", "1a", 0.2976, 0.582, 0.5525], ["O", "1a", 0.34, 0.1009, 0.2734], ["O", "1a", 0.363, 0.8162, 0.3887], ["O", "1a", 0.4192, 0.9931, 0.8058], ["O", "1a", 0.4256, 0.3339, 0.5299], ["O", "1a", 0.4283, 0.4695, 0.1178], ["O", "1a", 0.5693, 0.0016, 0.1788], ["O", "1a", 0.5733, 0.5278, 0.8925], ["O", "1a", 0.5868, 0.6719, 0.4805], ["O", "1a", 0.6539, 0.1955, 0.6156], ["O", "1a", 0.664, 0.9013, 0.7296], ["O", "1a", 0.7045, 0.4192, 0.4428], ["O", "1a", 0.806, 0.3927, 0.9834], ["O", "1a", 0.8182, 0.8849, 0.3128], ["O", "1a", 0.8327, 0.0527, 0.0869], ["O", "1a", 0.8328, 0.57, 0.2342], ["O", "1a", 0.9686, 0.2386, 0.4118], ["O", "1a", 0.9715, 0.7568, 0.0566]], "relaxed_in": "r²SCAN+U (U = 3 eV on Cu and 2.5 eV on Fe)", "before_relaxation": {"source": "a calculated one from the Materials Project", "space_group": "R3", "cell": {"a": 8.644, "c": 21.118}, "sites": [["Cu", "3a", 0, 0, 0], ["Cu", "3a", 0, 0, 0.4929], ["Fe", "3a", 0, 0, 0.1379], ["Fe", "3a", 0, 0, 0.3479], ["Fe", "3a", 0, 0, 0.6365], ["Sb", "3a", 0, 0, 0.8499], ["P", "9b", 0.0037, 0.2939, 0.2418], ["P", "9b", 0.0383, 0.6687, 0.4083], ["O", "9b", 0.0196, 0.1818, 0.914], ["O", "9b", 0.0216, 0.8381, 0.4152], ["O", "9b", 0.1371, 0.6708, 0.4712], ["O", "9b", 0.1378, 0.4671, 0.969], ["O", "9b", 0.1381, 0.4692, 0.8482], ["O", "9b", 0.1415, 0.6684, 0.3503], ["O", "9b", 0.1678, 0.4847, 0.2367], ["O", "9b", 0.1678, 0.6858, 0.7384]]}}, "notes_on_the_results": {"notes": ["The crystal's relaxation began in space group R3 with 36 atoms in the primitive cell, and didn't keep that symmetry.", "Through its 6 O, Cu1 shares faces with 2 Fe, and corners with 6 P. Through its 6 O, Cu2 shares faces with 1 Fe and 1 Sb, and corners with 6 P. Through its 6 O, each Fe shares a face with 1 Cu, and corners with 6 P. Through its 6 O, Sb shares a face with 1 Cu, and corners with 6 P. Through its 4 O, each P shares corners with 2 Cu, 3 Fe and 1 Sb.", "No other structure of this formula was found to lie lower.", "Occupations of the d shells' natural orbitals, out of 1 for each spin, with U = 3 eV on Cu and 2.5 eV on Fe: Cu2, majority 1.00 × 3, 0.99 × 2 and minority 1.00 × 3, 0.99, 0.25; Cu1, majority 1.00 × 3, 0.99 × 2 and minority 1.00 × 3, 0.99, 0.25; Fe2, majority 1.00, 0.99 × 4 and minority 0.22, 0.21, 0.10 × 2, 0.08; Fe3, majority 1.00, 0.99 × 4 and minority 0.22, 0.20, 0.10 × 2, 0.07. Other sites are left out.", "The electrons with a U may settle in several states, and this is the lowest that a search found in this cell. The orbitals with a U have less symmetry than the starting structure, and the atoms were free to follow.", "The band gap runs from the top of the valence bands at the zone-boundary point k = (0, 0.5, −0.5) in the majority spin to the bottom of the conduction bands at a point near k = (−0.55, 0.07, 0.32) in the other. The least direct gap within one spin lies at Γ. Here k is in the reciprocal axes of the conventional cell."]}, "run_times": {"relaxation_and_ground_state": ["The learned potential PET-OMat, first guess at the structure, which DFT may not use (36 atoms): 10 s on 4 vCPUs (Intel Xeon).", "r²SCAN+U single point (36 atoms, 3×3×3 k-mesh, spin-polarised): 43 s on 16 vCPUs (AMD EPYC).", "r²SCAN+U search for the lowest filling of the orbitals, 3 runs (36 atoms, spin-polarised, light settings): from 88 s (8 k-points) to 20 min (9 k-points) on 4 vCPUs (AMD EPYC), summing to 25 min.", "r²SCAN+U single point, 83 runs: from 16 s (36 atoms, 3×3×3 k-mesh, spin-polarised) to 5.2 min (72 atoms, 72 k-points, spin-polarised) on 16 vCPUs, summing to 54 min.", "r²SCAN+U relaxation, 3 runs (36 atoms, spin-polarised): from 69 s (3×3×3 k-mesh, 6 steps) to 4.8 min (50 k-points, 14 steps) on 16 vCPUs (AMD EPYC), summing to 8.3 min.", "r²SCAN+U single point with band energies, 4 runs (36 atoms, spin-polarised): from 43 s (3×3×3 k-mesh, bands at 19 k-points) to 3.9 min (144 k-points, bands at 121 k-points) on 16 vCPUs (AMD EPYC), summing to 10 min.", "r²SCAN+U+SOC single point with band energies (36 atoms, 3×3×3 k-mesh, bands at 19 k-points): 1.9 min on 16 vCPUs (AMD EPYC).", "Together these used 22 vCPU-hours."]}}